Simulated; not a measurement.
{"formula": "Yb2PdGe6", "space_group": "Cmce", "property": "plasma frequency and Fermi velocity", "method": {"name": "r²SCAN", "program": "The DFT code and BoltzTraP2 26.3.1", "known_error": "In our tests on 28 metals, its plasma frequencies missed the measured ones by 13% in the median and were mostly too high, most of all in the magnets Fe and FeSn, at 1.7 and 2.6 times the measured."}, "notes": ["BoltzTraP2 interpolated the bands from 964 irreducible k-points. The sums over the Fermi surface are at 300 K, without spin–orbit coupling. The plasma frequency is Drude's, unscreened. All electrons are taken to have one mean free path λ, which isn't calculated. Correlations that make electrons heavier are left out.", "The remaining notes are on the crystal's structure and ground state.", "r²SCAN binds trivalent Yb too weakly, by about 0.6 eV for each Yb atom beyond its usual error, and divalent YbCl₂ by 0.4, in our tests against measurement. It also puts Yb's filled 4f levels too high, which narrows the gap of a compound of divalent Yb or closes it."], "caution": "The crystal's structure or ground state is in some doubt; see the notes after the results.", "values": {"plasma_frequency_eV": 2.19, "rms_fermi_velocity_1e5_m_per_s": 2.56, "resistivity_times_mean_free_path_1e-16_ohm_m2": 29.1, "lowest_plasma_frequency_eV": 1.8, "highest_plasma_frequency_eV": 2.62, "resistivity_times_mean_free_path_along_best_axis_1e-16_ohm_m2": 21.3, "resistivity_times_mean_free_path_along_worst_axis_1e-16_ohm_m2": 42.2}, "structure": {"cell": {"a": 8.193, "b": 7.999, "c": 21.957}, "sites": [["Yb", "16g", 0.249, 0.1249, 0.0829], ["Pd", "8f", 0, 0.125, 0.6422], ["Ge", "8f", 0, 0.0955, 0.1942], ["Ge", "8f", 0, 0.1211, 0.9625], ["Ge", "8f", 0, 0.1293, 0.53], ["Ge", "8f", 0, 0.1545, 0.3064], ["Ge", "16g", 0.2233, 0.1249, 0.8059]], "relaxed_in": "r²SCAN", "starting_structure": "a measured one from the Crystallography Open Database"}, "ground_state": {"method": "r²SCAN", "program": "dft", "energy_above_hull_meV_per_atom": 3, "magnetic_order": "none", "kind_of_order_is_decided_in_this_method": false}, "notes_on_the_results": {"notes": ["The plasma frequency is 2.62 eV along b, 2.06 along a and 1.80 along c, with a root mean square of 2.19. On their own k-mesh, these sums have 0.56 states per eV and atom at the Fermi level.", "The resistivity times λ is 21.3 × 10⁻¹⁶ Ω m² along b, 30.9 along a and 42.2 along c, with a harmonic mean of 29.1.", "The remaining notes are on the crystal's structure and ground state.", "The magnetic order is undecided, since the lowest states are too close to rank with confidence.", "Spin–orbit coupling takes the ground state's density of states at the Fermi level from 0.61 to 1.80 per eV per atom. So large a change may come from a sharp peak, and is then unreliable."]}, "run_times": {"this_property": ["r²SCAN single point with band energies, 12 runs (36 atoms, 64 k-points): from 57 s (bands at 32 k-points) to 5.5 min (bands at 321 k-points) on 16 vCPUs, summing to 44 min.", "BoltzTraP2, band interpolation and Boltzmann transport, 5 runs (36 atoms): from 7 s (65 bands, 146 irreducible k-points) to 19 s (66 bands, 964 irreducible k-points) on 4 vCPUs (AMD EPYC), summing to 53 s.", "Together these used 12 vCPU-hours."]}}